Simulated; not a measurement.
{"film": "amorphous In–Ga oxide (In:Ga = 1:1)", "defect": "an oxygen vacancy", "method": "Plane-wave PAW DFT in VASP 6.6.1, with the potentials In_d, Ga_d_GW, Zn, O and H, at 450 eV, in a periodic amorphous cell of about 72 metal atoms, made self-consistent at the one k-point (¼, ¼, ¼). Each run begins with a rough one in PBEsol, which in a charged cell gives a BRMIX warning, as it starts from neutral atoms. Every run is a single point at a structure that r²SCAN relaxed in our DFT code, in a cell that a learned potential had quenched. A defect's structure is a minimum from a search about one site. It needn't be the lowest there, nor its charge the stable one. The cell has one defect for about 100 O, and a uniform background cancels any charge. Its O are matched to the perfect film's by the least movement, which also names any vacant site, and a distance from the defect is from the nearest of that site and its H. r²SCAN and LAK are meta-GGAs, and HSE06 is a screened hybrid. A quadrupole coupling, as NMR sees it, is C_Q = eQV_zz/h, where V_zz is the largest principal value in size of the electric field gradient at the nucleus, with the atoms at rest and no spin. η is that tensor's asymmetry, from 0 to 1, and near 1 the sign of C_Q means little. Q is 2.85783 for ²H, −25.58 for ¹⁷O, 772 for ¹¹⁵In, 107 for ⁷¹Ga and 122 for ⁶⁷Zn, in mb (Pyykkö, Mol. Phys. 116, 1328, 2018), the last good to 8%. The cores are frozen, so their polarisation is left out. The atoms described are any H, any hydroxyl's O, the nearest metal to any H on metal and, where electrons are trapped, the nearby metal or pair of metals whose spheres gain most s electrons in r²SCAN. Beside an H, those must also match the metals that hold the electrons in our DFT code. If that leaves no O or no metal, the most changed one is added, which is that within 4 Å whose 1s level the defect moves most, up or down. In, Ga and Zn count as bonded to O within 2.65, 2.35 and 2.5 Å, and to H within 2.45, 2.2 and 2.25, and H to O within 1.3.", "film's_making": "The film is modelled by 8 cubic, periodic and stoichiometric cells of 180 atoms, with no surface and no hydrogen of their own. A learned potential cooled each from a melt, at 10 K/ps from 1,900 to 700 K, at no pressure. r²SCAN relaxed the cells to zero pressure, though a cube keeps a shear stress of about 1 GPa, and aged them: it put a vacancy (neutral, and +2) or a proton at each O, or a hydride beside each metal atom, relaxed, undid that and relaxed again, and kept any form that was over 0.04 eV lower with no O–O or metal–metal bond. A wider search can still find lower ones. A sputtered or ALD film isn't made so, and its structure may differ.", "known_errors": "Against PySCF's r²SCAN with all electrons in 11 small molecules, the gradients at In, Ga and Zn were on average 10 to 12% too small with the usual potentials, and 2 to 4% with semicore ones, which free the next s and p shells. With either they were about 4% too small at O, and 3% too large at H. In four cells of amorphous InGaZnO₄, semicore potentials raised In's by 10%, Ga's by 9% and Zn's by 4%. No value here is corrected for that. In five defects' cells with the usual potentials, a cutoff of 600 eV or four k-points moved an element's in r²SCAN by under 1% on average. No larger cell was tried, and no second code has repeated a film.", "lab_check": "Against seven measured couplings of Zn, Ga and O in crystalline oxides and hydroxides, r²SCAN's median miss was 20%, which misses our bar of 15%, LAK's 20% and HSE06's 18%. r²SCAN's were 20 to 26% too small at three Ga, 43% at the one Zn, and up to 17% too large at three O. With semicore potentials, which we tried afterwards, its median miss was 18%. We found none at In or H, or in a film.", "series": "Quadrupole couplings: oxygen vacancies in amorphous In–Ga oxide (In:Ga = 1:1)", "cell": {"name": "cell 8, site 73, from a later search", "atoms_with_no_defect": "In36 Ga36 O108", "side_Å": 13.16, "film's_density_g/cm³": 6.02}, "charge": "+2", "metals_about_the_vacant_site_in_the_perfect_film": "In3", "atoms_within_4_Å_of_the_defect_or_described_below,_by_their_numbers_in_this_cell,_xyz_in_Å": "the vacant site: 0.00 0.00 0.00; O 99: -1.19 0.65 2.15; In 8: 2.34 0.75 1.02; In 5: -2.10 -1.00 1.30; O 86: 2.46 0.16 -1.16; O 167: 1.41 -0.52 2.36; O 116: -1.60 -2.15 -0.81; Ga 62: -0.96 2.27 1.36; O 106: -1.25 2.53 -0.42; In 33: 0.23 -2.92 0.00; O 137: 0.32 0.36 -2.98; O 166: 0.90 2.30 1.83; O 177: -0.68 -2.42 1.78; In 16: -0.25 2.23 -2.29; O 89: -3.24 0.10 -0.09; Ga 39: 1.64 -0.92 -2.65; O 154: 1.21 -2.49 -1.75; In 30: -2.75 -0.77 -2.04; O 161: -2.38 1.36 -2.54; O 95: 1.74 2.75 -1.86; In 11: 0.26 0.65 3.76; O 149: 3.69 -1.00 1.00; O 148: 1.94 -3.25 1.19; Ga 37: 2.62 -1.93 2.29", "about_this_form": ["A wider search in r²SCAN has since found a lower form at this site and charge."], "nuclei": [{"nucleus": "¹⁷O of atom 116", "is": "the most changed O within 4 Å", "neighbours_(and_how_many_O_each_metal_has)": "Ga at 1.99 Å (5 O), In at 2.15 Å (5 O), In at 2.18 Å (6 O), In at 2.45 Å (5 O)", "from_the_defect_Å": 2.8, "in_the_perfect_film": "Ga at 1.91 Å (5 O), In at 2.10 Å (5 O), In at 2.12 Å (6 O)", "moved_from_there_Å": 0.15, "in_the_perfect_film_in_r²SCAN": {"C_Q_MHz": 3.8, "η": 0.61}, "C_Q_MHz": {"r²SCAN": 3.97, "LAK": 3.66, "HSE06": 4.2}, "η": {"r²SCAN": 0.57, "LAK": 0.66, "HSE06": 0.52}}, {"nucleus": "¹¹⁵In of atom 16", "is": "the most changed metal within 4 Å", "neighbours": "O at 2.07, 2.10, 2.14, 2.25 and 2.31 Å; nearest metal Ga at 3.28 Å", "from_the_defect_Å": 3.21, "in_the_perfect_film": "O at 2.05, 2.11, 2.13, 2.15 and 2.37 Å; nearest metal In at 3.26 Å", "moved_from_there_Å": 1.06, "in_the_perfect_film_in_r²SCAN": {"C_Q_MHz": -260, "η": 0.72}, "C_Q_MHz": {"r²SCAN": 162, "LAK": 160, "HSE06": 171}, "η": {"r²SCAN": 0.18, "LAK": 0.19, "HSE06": 0.18}}], "other_atoms_within_4_Å": {"columns": "the atom (and its neighbours), its distance from the defect in Å, C_Q in MHz in the perfect film in r²SCAN, the same here in r²SCAN, LAK and HSE06, and η here in r²SCAN", "rows": ["O 99 (In2Ga) 2.54 4.15 5.17 4.74 5.42 0.17", "In 8 (6 O) 2.66 -205 -386 -382 -408 0.86", "In 5 (5 O) 2.67 -159 -196 -195 -206 0.47", "O 86 (In2Ga2) 2.72 -2.44 3.26 3.19 3.27 0.26", "O 167 (In2Ga) 2.80 4.54 4.69 4.35 4.90 0.43", "Ga 62 (4 O) 2.81 -16.0 -16.5 -16.7 -17.3 0.88", "O 106 (In2Ga) 2.86 4.51 5.21 4.79 5.49 0.89", "In 33 (5 O) 2.93 374 260 258 273 0.74", "O 137 (InGa2) 3.02 5.30 4.86 4.42 5.18 0.56", "O 166 (In2Ga2, was InGa2) 3.08 4.05 3.83 3.57 4.02 0.40", "O 177 (In2Ga) 3.09 4.89 5.18 4.78 5.40 0.62", "O 89 (In4) 3.24 -1.62 -2.16 -2.02 -2.30 0.45", "Ga 39 (5 O) 3.25 -19.8 -17.5 -17.7 -18.2 0.81", "O 154 (In2Ga) 3.27 4.81 5.37 5.03 5.59 0.13", "In 30 (6 O) 3.51 189 254 250 267 0.27", "O 161 (In3Ga) 3.74 -2.30 2.17 2.08 2.23 0.31", "O 95 (InGa2) 3.75 5.82 6.07 5.61 6.33 0.12", "In 11 (6 O, was 5 O) 3.83 267 201 199 211 0.39", "O 149 (In3Ga) 3.95 2.32 -1.75 -1.70 1.76 0.98", "O 148 (InGa2) 3.96 5.95 5.82 5.52 5.97 0.28", "Ga 37 (5 O) 3.98 -15.0 -18.1 -18.2 -18.7 0.03"]}, "run_times": ["r²SCAN ground state, with core levels and field gradients, in VASP, 2 runs (179 to 180 atoms): 702 to 1,006 s each on 16 vCPUs (AMD EPYC).", "LAK ground state, with core levels and field gradients, in VASP (179 atoms): 965 s on 16 vCPUs (AMD EPYC).", "HSE06 ground state, with core levels and field gradients, in VASP (179 atoms): 3,103 s on 16 vCPUs (AMD EPYC)."]}